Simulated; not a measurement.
{"compound": "Ga(C5H13N3)H3", "formula": "C5H16GaN3", "g_per_mol": 187.9, "ligands_with_charges_guessed_from_their_bond_lengths": {"C5H13N3": "CN(C)C(=N)N(C)C, bound by 1 N", "H": "[H-], bound by 1 H"}, "crystal": "The start is a measured structure (at 150 K, Cowley et al., 2005, doi:10.1039/b501818h; COD 7008343). As it's used here, it's in P2_1/c and is made of molecules, with 4 C5H16GaN3 in a primitive cell.", "method": "Plane-wave PAW DFT in VASP 6.6.1, at 520 eV, without spin–orbit coupling. rev-vdW-DF2 relaxed the crystal, with its cell and in its starting symmetry unless a mode at Γ proved clearly unstable, and the free molecule. r²SCAN-D4, r²SCAN+rVV10 and, in all but the dearest crystals, PBE0-D4 are single points on those structures. The compound is taken to stay this crystal and to evaporate whole: melting, other crystal forms, the loss of a ligand and decomposition weren't calculated, so a value doesn't show that it can be sublimed. Each molecule is in a cube that keeps it over 9 Å from its images, with a dipole correction. The crystal's k-mesh is 2×2×2 for its energies, in a primitive cell of 8.4×9.7×11.5 Å. PBE0's exact exchange is cut off at 7 Å in both phases. No larger or smaller molecule was tried in the vapour. Its vibrations weren't calculated, so it has no vapour pressure, and the crystal's stability is untested.", "known_errors": ["In a check against measurements, rev-vdW-DF2 met our marks for enthalpies and temperatures, but missed our mark for changes between like compounds. They're mostly halides, carbonyls, cyclopentadienyls and β-diketonates, with no amide or alkoxide. Some vibrations, single points and gases' shapes were redone after its first scores.", "On 69 measured crystals the enthalpy's mean error was 13% in rev-vdW-DF2, 13% in r²SCAN-D4, 19% in r²SCAN+rVV10 and 11% in PBE0-D4, with biases of +8%, +3%, +17% and +3%. Part of that is the measurements', as two of one compound differ by 13% on average, in the 39 that have several. In rev-vdW-DF2 the change between 92 like pairs was off by 14 kJ/mol (81% of its mean size), with the right sign in 40 of the 53 changes of 10 kJ/mol or more.", "On 29, the kelvins at which a measured pressure is reached were off by 8%, 12%, 8% and 12%, in that order of methods, and the pressures by a mean 1.0, 1.6, 1.0 and 1.7 powers of ten. For the 16 metal-organics, hypothetical packings included, log10 of the calculated pressure over the measured one averaged +1.2, +1.9, +0.1 and +2.4, and 9 M(acac)3's entropies of sublimation were 12 to 20% too high, which r²SCAN+rVV10's high enthalpies offset.", "Hypothetical packings were off by 24% in 25 enthalpies and 15% in 6 temperatures, in rev-vdW-DF2. The worst temperature, ZrBr4's, was off by -44%.", "A second DFT program, our DFT code, repeated 44 early crystals' static energies on the same structures. It differed by a mean 1.5% in r²SCAN+rVV10, but was always lower in rev-vdW-DF2: by 4 to 7% for compounds with carbon, and by up to 18% for halides.", "In small crystals, 680 eV (six tested) or finer grids (five) moved the static energies by 0.6% at most. Another 3 Å on the least vacuum and the mesh's least repeat (eleven) moved them by up to 0.3%, or 2% in SbI3. A larger cell for the vibrations moved six crystals' entropies by up to 1.6%, and their lowest optical modes by up to 7%, but in 39 whose first cell had forces of over 0.04 eV/Å it moved the entropy by up to 6%, and in 17 of those a low mode by 10 to 58%. ", "For a random 30 early molecules of over 35 atoms, a longer search of the gas's shapes, from another seed, gained at most 0.6 kJ/mol (0.3% of the static energy). "], "spin": {"net_unpaired_electrons": "0", "about": "No other spin of the crystal's own molecule was calculated."}, "sublimation": [{"change": "Ga(C5H13N3)H3, crystal → Ga(C5H13N3)H3, gas", "static_energy_kJ_per_mol": {"rev-vdW-DF2": 108.7, "r²SCAN-D4": 105.0, "r²SCAN+rVV10": 112.1, "PBE0-D4": 107.4, "range": "7.1 kJ/mol, 7% of their mean size"}, "enthalpy_at_298_K_kJ_per_mol_guessed_as_2RT_less": {"rev-vdW-DF2": 103.7, "r²SCAN-D4": 100.1, "r²SCAN+rVV10": 107.2, "PBE0-D4": 102.5, "range": "7.1 kJ/mol, 7% of their mean size"}}], "parts_of_the_first_static_energy_kJ_per_mol": {"parting_the_rigid_molecules_in_rev-vdW-DF2": 116.5, "their_relaxing_in_the_gas_in_rev-vdW-DF2": -7.9, "the_D4_term_of_r²SCAN-D4": 43.2, "the_D4_term_of_PBE0-D4": 74.0}, "in_rev-vdW-DF2": {"mean_bonds_Å": {"measured": {"Ga–N": 1.988}, "relaxed_crystal": {"Ga–N": 2.002}, "gas": {"Ga–N": 2.074}}, "crystal": {"density_g_per_cm3": 1.361, "short_contacts_between_molecules_Å": {"H···H": 1.84, "C···H": 2.86, "C···C": 3.47, "Ga···C": 3.82}, "space_group": "P2_1/c", "hall_symbol": "-P 2ybc", "cell_Å_and_degrees": [8.417, 9.748, 12.502, 90.0, 116.599, 90.0], "fractional_sites": "Ga 0.7532 0.3413 0.9512; N 0.8760 0.0934 0.8121; N 0.1730 0.1622 0.9029; N 0.9505 0.3063 0.9067; C 0.9994 0.1901 0.8747; C 0.9110 0.9468 0.8300; C 0.6925 0.1307 0.7350; C 0.2240 0.0848 0.8229; C 0.3177 0.2343 0.9994; H 0.0431 0.3835 0.9295; H 0.0411 0.9273 0.9058; H 0.9070 0.8973 0.7493; H 0.8071 0.8996 0.8489; H 0.6851 0.2397 0.7118; H 0.6449 0.0687 0.6528; H 0.6054 0.1101 0.7780; H 0.1074 0.0669 0.7369; H 0.3223 0.1452 0.8070; H 0.2847 0.9852 0.8623; H 0.2744 0.2735 0.0645; H 0.3669 0.3212 0.9657; H 0.4289 0.1622 0.0447; H 0.8469 0.4494 0.0569; H 0.5911 0.4031 0.8375; H 0.7148 0.1975 0.9943"}, "gas": {"Ga(C5H13N3)H3": {"search": "The learned potential OrbMol-v2 relaxed 32 shaken starts, with any groups turned, and no other isomer tried. DFT relaxed the shape that it has in the crystal's start, and the potential's lowest. They ended within 0.3 kJ/mol.", "ligand_atoms_at_bonding_distance": "Ga has 3 H and 1 N", "dipole_D": 8.18, "structure_Å": "Ga 1.293 1.258 1.173; N -0.593 0.085 -1.495; N -1.342 -1.711 -0.207; N 0.627 -0.542 0.387; C -0.401 -0.726 -0.412; C -1.916 0.557 -1.879; C 0.523 0.824 -2.072; C -1.898 -2.477 -1.316; C -1.447 -2.344 1.097; H 0.817 -1.342 0.991; H -2.681 0.101 -1.239; H -2.137 0.318 -2.934; H -1.965 1.652 -1.753; H 1.464 0.320 -1.826; H 0.394 0.854 -3.167; H 0.570 1.855 -1.687; H -1.565 -2.052 -2.269; H -1.550 -3.525 -1.262; H -3.000 -2.479 -1.289; H -1.234 -1.612 1.886; H -0.760 -3.206 1.206; H -2.475 -2.714 1.230; H 1.421 0.794 2.677; H 2.632 1.579 0.403; H 0.057 2.186 0.817"}}}, "run_times": ["r²SCAN single point on a molecule, to choose its spin, in VASP (25 atoms): 42 s on 16 vCPUs (AMD EPYC).", "rev-vdW-DF2 relaxation of a crystal and its cell in VASP (100 atoms): 440 s on 16 vCPUs (AMD EPYC).", "single points on a crystal, up to r²SCAN+rVV10, in VASP (100 atoms): 334 s on 16 vCPUs (AMD EPYC).", "single points on a crystal, up to PBE0, in VASP (100 atoms): 1,519 s on 16 vCPUs (Intel Xeon).", "rev-vdW-DF2 single point on a molecule in its crystal's shape, in VASP (25 atoms): 79 s on 16 vCPUs (AMD EPYC).", "a search of a molecule's shapes, with the learned potential OrbMol-v2 (25 atoms): 74 s on 8 vCPUs (AMD EPYC).", "rev-vdW-DF2 relaxation of a molecule in VASP, 2 runs (25 atoms): 250 to 450 s each on 16 vCPUs (AMD EPYC).", "single points on a molecule, up to r²SCAN+rVV10, in VASP (25 atoms): 275 s on 16 vCPUs (AMD EPYC).", "single points on a molecule, up to PBE0, in VASP (25 atoms): 101 s on 16 vCPUs (AMD EPYC)."]}